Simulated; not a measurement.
{"material": "amorphous SiO₂/largely crystalline HfO₂ with an oxide layer of 50% Be and 50% Ce", "family": "dipole layers between amorphous silica and largely crystalline hafnia", "design": {"dopant": "Be", "codopant": "Ce", "share": 50}, "added_cations_1e14_per_cm2": {"Be": 3.63, "Ce": 3.63}, "method": "Learned potentials made this structure. NEP89 quenched the two films, and PET-MAD relaxed them, and then, with every mass set to 25 u, melted the middle of the stack at 5000 K, held it at 3200 K for 4.5 ps, cooled it to 1400 K in 9 ps and then to 100 K, and relaxed it. r²SCAN at 500 eV (PAW, Γ point, dipole correction) then relaxed it for up to 12 steps, towards 0.12 eV/Å. Atoms tagged 0 stayed where the potentials put them, and those tagged 2 moved as one body. The undoped stacks' and crystalline oxides' values were calculated beforehand in the DFT code, with the same PAW files. A threshold shift is the vacuum step of a blank, which is the same stack with a layer of HfO₂, less this stack's.", "check_against_measurements": "This method missed its check: for six elements, differences between mean shifts were 0.32 V off, where 0.25 was allowed and predicting no change gives 0.44. That supports a large change's direction, and not its size. The other quantities are unchecked. No measured shift was compared for Be. No measured shift was compared for Ce.", "limits": "There is no silicon channel, gate metal or fixed charge, and the layer was put at the interface by hand. The potentials have no explicit long-range electrostatics. PET-MAD's energies favour large dipoles more than r²SCAN's do, so it probably exaggerates differences between layers. The slab's free faces can set its gap. The melt's height is fixed by an assumed volume for each oxide, which the added thickness mostly repeats.", "note": "This is one small glass. Its step scatters from glass to glass by 0.6 to 1.2 V, depending on the layer, so only the mean of many is a prediction. A state's shares are as the DFT code divides it among the atoms, and another division would give other shares.", "zero_of_the_shifts": "The blank only adds HfO₂ to HfO₂, which should shift nothing, yet its vacuum step lies 0.26 ± 0.05 V from that of the stack with no layer, for an unknown cause. So the zero of these shifts is unsure by about that much, and those from the blank were mostly more negative than the measured ones.", "threshold_shift_of_all_cells_V": {"mean": -0.338, "standard_error": 0.061, "cells": 125, "mean_from_the_stack_with_no_layer": -0.088}, "r2SCAN": {"vacuum_step_hafnia_less_silica_eV": -2.013, "slab_gap_eV": 1.182, "highest_filled_state_shares": {"O": 0.94, "Si": 0.03, "Hf": 0.01, "Ce": 0.01, "Be": 0.02}, "lowest_empty_state_shares": {"O": 0.03, "Si": 0.0, "Hf": 0.0, "Ce": 0.97, "Be": 0.0}, "threshold_shift_V": 1.216, "largest_force_left_eV_per_angstrom": 0.118, "dopants": {"Be": {"effective_coordination_number": 2.89, "oxygen_bond_angstrom": 1.538, "share_of_its_oxygens_on_Si": 0.64, "share_of_its_oxygens_on_Hf": 0.18}, "Ce": {"effective_coordination_number": 4.56, "oxygen_bond_angstrom": 2.228, "share_of_its_oxygens_on_Si": 0.53, "share_of_its_oxygens_on_Hf": 0.37}}, "Si_O_Si_bridges": 39, "oxygens_on_one_Si": 18, "O_O_bonds": 0}, "structure_from_the_learned_potentials": {"cell_angstrom": [10.5, 10.5, 28.0], "elements": "O Si O O Si O O O Si O O O Si Si O O Si O O Si Si Si O O O O O O O Si Si O O Si O Si Si O Si O O O O O O O Si O O Si O Si O Si O Si O O O Si O O O Si O O Si Si O O O O O O Hf O O Hf O Hf O Hf O O Hf O O O O O O Hf O O Hf Hf O O Hf O Hf O O O O O O Hf Hf Hf O Hf O Hf Hf O Hf O O O O Hf O O O Hf Hf O O Hf O O O Hf O O Hf O O O Hf O O O Ce Be Ce O Ce O O O O Ce O O Be Be O O Be O O O", "tags": "11101001111001111000000001101101110011010000100011111010011010010000101122212222121121212211212111112211211111222112112211221221122212111222122111111111111111111111", "positions_angstrom": [[0.61, 9.58, 15.049], [1.94, 8.622, 15.25], [6.037, 6.227, 8.83], [5.727, 4.44, 7.091], [7.607, 7.124, 11.76], [9.86, 3.636, 5.691], [4.069, 10.345, 7.43], [7.836, 7.831, 10.31], [2.877, 0.973, 11.211], [6.825, 3.75, 9.414], [3.682, 7.49, 12.642], [3.89, 1.062, 5.088], [5.192, 7.603, 5.875], [5.808, 1.697, 12.117], [1.137, 4.64, 9.743], [3.336, 5.638, 8.664], [1.774, 5.888, 8.873], [2.062, 2.992, 5.44], [9.553, 6.292, 5.849], [6.739, 4.906, 8.249], [4.602, 10.347, 5.885], [10.162, 10.208, 6.317], [0.714, 2.523, 7.628], [4.682, 3.587, 5.003], [3.867, 2.398, 7.346], [5.127, 5.221, 17.439], [2.087, 2.074, 12.146], [0.279, 1.008, 5.52], [8.667, 2.008, 8.831], [8.63, 8.717, 9.209], [3.622, 2.554, 5.726], [9.705, 9.535, 10.181], [8.628, 7.513, 12.962], [4.683, 7.105, 11.451], [6.201, 0.14, 6.052], [4.479, 6.776, 8.719], [0.172, 0.032, 11.068], [0.314, 1.42, 10.149], [4.22, 1.172, 8.372], [3.186, 1.222, 9.601], [7.399, 4.626, 5.115], [4.439, 8.884, 5.177], [8.222, 4.952, 7.562], [5.248, 6.187, 5.081], [5.817, 1.412, 8.716], [1.017, 6.368, 7.557], [5.783, 4.693, 5.499], [9.318, 7.638, 8.185], [1.419, 6.988, 10.062], [0.79, 5.74, 10.933], [1.791, 10.193, 11.232], [7.02, 1.354, 17.79], [4.771, 5.539, 11.24], [8.778, 4.847, 6.016], [6.238, 1.026, 13.525], [7.301, 9.563, 6.555], [8.658, 9.953, 5.776], [9.429, 3.834, 12.798], [3.462, 9.228, 15.057], [10.303, 7.266, 6.941], [7.002, 1.504, 10.953], [10.142, 0.188, 7.871], [4.367, 7.405, 7.246], [7.126, 2.109, 9.442], [7.586, 9.566, 8.158], [0.325, 8.695, 6.287], [10.347, 1.604, 8.639], [0.586, 2.57, 6.012], [9.722, 5.761, 11.213], [6.732, 8.081, 6.152], [4.403, 0.848, 11.777], [4.338, 7.779, 9.987], [8.698, 9.458, 20.982], [5.198, 6.735, 21.182], [1.699, 8.209, 22.567], [5.223, 7.732, 17.207], [3.44, 1.814, 22.991], [10.445, 0.373, 21.461], [5.191, 4.206, 20.985], [10.445, 5.622, 21.468], [6.973, 5.041, 19.275], [5.2, 8.209, 22.572], [3.357, 5.354, 19.303], [1.785, 7.976, 16.843], [6.946, 0.371, 21.468], [6.866, 8.087, 19.111], [6.944, 1.811, 22.996], [8.604, 7.681, 17.472], [10.448, 9.504, 22.934], [1.696, 6.735, 21.179], [6.555, 9.169, 14.908], [8.848, 4.005, 18.916], [1.695, 1.485, 21.175], [9.988, 6.91, 15.576], [8.692, 2.958, 22.572], [1.726, 9.291, 18.84], [3.436, 0.082, 19.368], [3.363, 2.834, 18.908], [10.425, 1.349, 17.489], [5.798, 2.344, 18.178], [1.692, 2.957, 22.568], [6.951, 9.505, 22.945], [1.626, 5.281, 17.214], [4.854, 10.387, 17.269], [3.448, 7.065, 22.991], [1.687, 0.233, 17.407], [1.582, 2.783, 17.026], [5.054, 4.018, 18.942], [5.343, 0.354, 15.177], [3.501, 6.555, 17.406], [10.444, 1.81, 22.992], [3.446, 5.622, 21.466], [8.697, 6.736, 21.18], [3.402, 1.339, 17.499], [1.685, 3.992, 18.858], [8.695, 1.488, 21.179], [10.363, 6.636, 17.504], [6.836, 6.352, 15.562], [3.45, 9.507, 22.943], [10.449, 7.063, 22.996], [3.975, 1.73, 15.683], [8.718, 9.154, 18.832], [5.203, 9.456, 20.986], [5.196, 1.484, 21.182], [3.722, 6.348, 15.455], [8.699, 8.209, 22.569], [6.945, 5.62, 21.47], [10.48, 5.353, 19.322], [0.04, 2.814, 19.007], [3.445, 0.371, 21.465], [6.936, 4.253, 22.946], [1.702, 9.456, 20.982], [3.369, 8.047, 18.917], [5.192, 2.959, 22.571], [7.049, 0.18, 19.004], [10.42, 0.115, 19.327], [5.124, 9.136, 18.795], [8.686, 4.208, 20.988], [6.95, 7.061, 22.997], [1.692, 4.206, 20.985], [6.936, 6.49, 17.517], [10.438, 4.253, 22.942], [3.441, 4.256, 22.943], [8.404, 2.223, 17.989], [5.3, 7.494, 14.695], [2.378, 6.863, 13.016], [10.125, 6.014, 13.842], [6.986, 0.963, 16.231], [9.066, 10.05, 14.893], [8.819, 5.176, 17.359], [1.513, 5.709, 12.376], [6.089, 7.65, 12.159], [9.202, 10.197, 17.131], [0.419, 2.434, 13.436], [9.974, 1.494, 15.404], [0.806, 4.194, 14.784], [8.731, 4.697, 11.721], [5.895, 4.624, 11.652], [5.628, 3.267, 12.207], [1.571, 7.451, 14.151], [1.44, 4.063, 16.135], [0.078, 8.073, 18.952], [10.05, 0.43, 12.534], [7.358, 5.443, 11.753]]}, "structure_after_r2SCAN": {"cell_angstrom": [10.5, 10.5, 28.0], "elements": "O Si O O Si O O O Si O O O Si Si O O Si O O Si Si Si O O O O O O O Si Si O O Si O Si Si O Si O O O O O O O Si O O Si O Si O Si O Si O O O Si O O O Si O O Si Si O O O O O O Hf O O Hf O Hf O Hf O O Hf O O O O O O Hf O O Hf Hf O O Hf O Hf O O O O O O Hf Hf Hf O Hf O Hf Hf O Hf O O O O Hf O O O Hf Hf O O Hf O O O Hf O O Hf O O O Hf O O O Ce Be Ce O Ce O O O O Ce O O Be Be O O Be O O O", "tags": "11101001111001111000000001101101110011010000100011111010011010010000101122212222121121212211212111112211211111222112112211221221122212111222122111111111111111111111", "positions_angstrom": [[0.24, 9.63, 14.905], [1.616, 8.739, 15.077], [6.032, 6.219, 8.85], [5.727, 4.44, 7.091], [7.465, 7.228, 11.704], [9.86, 3.636, 5.691], [4.069, 10.345, 7.43], [7.737, 7.916, 10.269], [2.873, 0.99, 11.242], [6.843, 3.758, 9.425], [3.5, 7.507, 12.559], [3.89, 1.062, 5.088], [5.192, 7.603, 5.875], [5.834, 1.731, 12.101], [1.094, 4.647, 9.719], [3.345, 5.622, 8.667], [1.783, 5.884, 8.862], [2.062, 2.992, 5.44], [9.553, 6.292, 5.849], [6.739, 4.906, 8.249], [4.602, 10.347, 5.885], [10.162, 10.208, 6.317], [0.714, 2.523, 7.628], [4.682, 3.587, 5.003], [3.867, 2.398, 7.346], [4.816, 5.274, 17.223], [2.055, 2.113, 12.112], [0.279, 1.008, 5.52], [8.675, 2.006, 8.838], [8.627, 8.729, 9.187], [3.622, 2.554, 5.726], [9.73, 9.501, 10.169], [8.462, 7.668, 12.896], [4.545, 7.126, 11.409], [6.201, 0.14, 6.052], [4.479, 6.776, 8.719], [0.183, 0.019, 11.036], [0.345, 1.403, 10.13], [4.22, 1.172, 8.372], [3.238, 1.208, 9.645], [7.399, 4.626, 5.115], [4.439, 8.884, 5.177], [8.222, 4.952, 7.562], [5.248, 6.187, 5.081], [5.823, 1.429, 8.692], [1.017, 6.368, 7.557], [5.783, 4.693, 5.499], [9.318, 7.638, 8.185], [1.451, 6.983, 10.058], [0.746, 5.757, 10.891], [1.797, 10.197, 11.262], [6.718, 1.426, 17.628], [4.684, 5.559, 11.251], [8.778, 4.847, 6.016], [6.335, 1.08, 13.499], [7.301, 9.563, 6.555], [8.658, 9.953, 5.776], [9.317, 3.807, 12.496], [3.13, 9.358, 14.876], [10.303, 7.266, 6.941], [6.99, 1.489, 10.929], [10.142, 0.188, 7.871], [4.367, 7.405, 7.246], [7.127, 2.112, 9.424], [7.586, 9.566, 8.158], [0.325, 8.695, 6.287], [10.347, 1.604, 8.639], [0.586, 2.57, 6.012], [9.665, 5.88, 11.116], [6.732, 8.081, 6.152], [4.381, 0.875, 11.903], [4.284, 7.808, 9.947], [8.397, 9.521, 20.774], [4.898, 6.798, 20.973], [1.398, 8.273, 22.359], [4.926, 7.784, 17.021], [3.14, 1.877, 22.783], [10.144, 0.436, 21.253], [4.891, 4.269, 20.776], [10.144, 5.685, 21.26], [6.67, 5.102, 19.067], [4.9, 8.272, 22.363], [3.062, 5.419, 19.1], [1.504, 8.08, 16.672], [6.646, 0.434, 21.26], [6.57, 8.16, 18.92], [6.643, 1.874, 22.788], [8.309, 7.742, 17.287], [10.148, 9.568, 22.726], [1.396, 6.798, 20.971], [6.297, 9.247, 14.779], [8.556, 4.071, 18.719], [1.394, 1.549, 20.967], [9.763, 6.952, 15.42], [8.392, 3.021, 22.364], [1.432, 9.361, 18.626], [3.146, 0.154, 19.15], [3.065, 2.902, 18.702], [10.136, 1.416, 17.288], [5.468, 2.388, 17.992], [1.392, 3.02, 22.36], [6.651, 9.568, 22.736], [1.331, 5.355, 17.023], [4.56, 10.435, 17.042], [3.147, 7.128, 22.783], [1.396, 0.312, 17.205], [1.305, 2.849, 16.813], [4.755, 4.086, 18.734], [5.076, 0.431, 14.99], [3.198, 6.624, 17.211], [10.144, 1.874, 22.784], [3.145, 5.685, 21.258], [8.396, 6.799, 20.972], [3.123, 1.412, 17.292], [1.393, 4.052, 18.659], [8.394, 1.551, 20.97], [10.061, 6.705, 17.341], [6.567, 6.404, 15.384], [3.15, 9.571, 22.734], [10.149, 7.126, 22.787], [3.736, 1.824, 15.485], [8.421, 9.223, 18.629], [4.903, 9.519, 20.778], [4.896, 1.547, 20.974], [3.37, 6.439, 15.257], [8.398, 8.272, 22.36], [6.645, 5.684, 21.261], [10.184, 5.417, 19.129], [-0.25, 2.885, 18.789], [3.145, 0.435, 21.257], [6.635, 4.317, 22.737], [1.402, 9.52, 20.773], [3.071, 8.112, 18.736], [4.892, 3.022, 22.362], [6.739, 0.256, 18.833], [10.122, 0.189, 19.116], [4.824, 9.196, 18.588], [8.386, 4.271, 20.779], [6.649, 7.124, 22.788], [1.392, 4.269, 20.777], [6.645, 6.542, 17.325], [10.137, 4.316, 22.733], [3.14, 4.32, 22.734], [8.092, 2.295, 17.823], [5.022, 7.549, 14.54], [2.228, 6.842, 13.019], [9.926, 6.087, 13.682], [6.69, 1.026, 16.078], [8.667, 10.203, 14.701], [8.527, 5.239, 17.17], [1.414, 5.664, 12.355], [5.937, 7.71, 12.108], [8.87, 10.282, 16.939], [0.267, 2.484, 13.276], [9.669, 1.586, 15.22], [0.492, 4.264, 14.633], [8.649, 4.784, 11.516], [5.85, 4.672, 11.615], [5.639, 3.299, 12.159], [1.297, 7.562, 13.97], [1.142, 4.144, 15.971], [-0.22, 8.153, 18.767], [9.983, 0.478, 12.446], [7.29, 5.542, 11.688]]}, "run_times": ["melt and quench of 2 cells with the learned potential PET-MAD, 64 runs (164 atoms): 2,115 to 5,025 s each on 4 vCPUs (AMD EPYC, Intel Xeon).", "r²SCAN relaxation, 128 runs (164 atoms): 393 to 2,494 s each on 16 vCPUs (AMD EPYC, Intel Xeon).", "HSE06 single point, 4 runs (164 atoms): 397 to 763 s each on 16 vCPUs (AMD EPYC)."]}